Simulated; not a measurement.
{"formula": "SrCa2Se3", "space_group": "P-3m1", "property": "point defect", "of": {"defect": "N on Se's site", "site": ["Se", "2d", "1/3", "2/3", 0.8217]}, "method": {"name": "HSE06 supercell at one k-point, with the atoms held where r²SCAN+rVV10 left them after a search in PBEsol, and corrected for its size", "program": "VASP 6.6.1, with our DFT code for the band gap and the permittivities, and pydefect 0.10.1 for the correction"}, "notes": ["Charges from +3 to −1 were calculated, in a supercell of 54 atoms whose images lie 12.8 Å apart. There, at one mean-value k-point, away from Γ, VASP relaxed 22 defect structures with PBEsol, and then, with r²SCAN+rVV10, the best at each charge that the defect held. A relaxation stops, often at its first step in the second functional, once it is predicted to gain under 4 meV more in the first or 8 meV in the second, and that gain is counted. One that runs out of steps may have up to 50 meV left. The size correction (after Kumagai and Oba) uses a static permittivity of 10.6 to 10.7 by axis. Of two sites it is on the one that is lowest at a charge of −1, by 0.00 eV in PBEsol. Its other charges were started only there, and on another site its levels may differ.", "The remaining notes are on the crystal's structure and ground state.", "The gap in r²SCAN+rVV10 is typically 20 to 30% too narrow, by our tests."], "caution": "Some of these results are doubtful; see the notes after them.", "values": {"host_band_gap_eV": 2.97, "stable_charges": [2, 0, -1], "transition_levels": [{"charges": "+2/0", "above_valence_band_eV": 0.58, "below_conduction_band_eV": 2.39}, {"charges": "0/-1", "above_valence_band_eV": 1.14, "below_conduction_band_eV": 1.83}]}, "structure": {"cell": {"a": 4.255, "c": 10.437}, "sites": [["Sr", "1a", 0, 0, 0], ["Ca", "2d", "1/3", "2/3", 0.3388], ["Se", "1b", 0, 0, 0.5], ["Se", "2d", "1/3", "2/3", 0.8217]], "relaxed_in": "r²SCAN+rVV10", "starting_structure": "a calculated one from the Open Quantum Materials Database"}, "ground_state": {"method": "r²SCAN+rVV10", "program": "our DFT code", "energy_above_hull_meV_per_atom": 9, "magnetic_order": "none"}, "notes_on_the_results": {"notes": ["VASP then ran HSE06 on five of the defect's structures and on the perfect cell, with the atoms held. Those are the states that were stable in r²SCAN or might become so, and the hybrid hasn't tested any other charge. The valence-band top is the perfect cell's highest level, moved by r²SCAN's step from its k-point to the true top, and the gap of 3.0 eV is HSE06's by our DFT code.", "As the Fermi level rises through the gap, the defect's charge goes from +2 to 0, then −1. (+2/0) lies 0.58 eV above the valence-band top and 2.39 eV below the conduction-band bottom. It takes more than one electron at once (negative U), and there the charge +1 lies 0.15 eV higher. (0/−1) lies 1.14 eV above the valence-band top and 1.83 eV below the conduction-band bottom.", "Counting from the valence-band top, the study from r²SCAN+rVV10's energies, in the same gap, has (+2/0) at 0.38 eV; (0/−1) at 1.05 eV.", "At a charge of −1, it has 3 Ca at 2.48 to 2.51 Å and 3 Sr at 2.83 Å, where Se had 3 Ca at 2.97 Å and 3 Sr at 3.08 Å. At a charge of 0, with one unpaired electron and 90% of the atoms' spin on one N, it has 3 Ca at 2.62 to 2.74 Å and 3 Sr at 2.91 to 3.03 Å, where Se had 3 Ca at 2.97 Å and 3 Sr at 3.08 Å. At a charge of +2, with one unpaired electron and 81% of the atoms' spin on one N, it has 1 Se at 1.86 Å and 2 Ca at 2.35 Å, where Se had 3 Ca at 2.97 Å and 3 Sr at 3.08 Å (of which 3 Sr are now 3.69 to 5.06 Å away and 1 Ca is now 3.98 Å away), and lies 2.2 Å off the site.", "At a charge of +3, HSE06 leaves a force of 0.9 eV/Å, net of any in the perfect cell, on an atom of a localised state that misses being stable by 0.49 eV, so that state might gain up to some tenths of an eV by relaxing.", "At a charge of +2 it has moved so far that it is really an interstitial beside a vacancy. Only the nearest neighbours are listed, so longer bonds may be left out.", "HSE06 often makes so wide a gap too narrow, by a few tenths of an eV or, in the widest, by over 2 eV, so levels may lie further from one edge or both than is given, and one just inside the true gap may be missed."], "on_the_method": {"known_error": "Only two deep acceptors' levels were checked, which were 0.06 and 0.13 eV deeper than measured."}}, "run_times": {"this_property": ["Our DFT code, r²SCAN single point, 2 runs (6 atoms): 6 s (81 k-points) and 8 s (243 k-points) on 4 vCPUs (AMD EPYC).", "Our DFT code, r²SCAN single point with band energies, 2 runs (6 atoms, 81 k-points): 7 s (bands at 11 k-points) and 13 s (bands at 58 k-points) on 4 vCPUs (AMD EPYC).", "Our DFT code, HSE06 single point with band energies (6 atoms, 81 k-points, bands at 1 k-point): 24 s on 16 vCPUs (AMD EPYC).", "Our DFT code, r²SCAN single point with band energies (6 atoms, 144 k-points, bands at 4 k-points): 8 s on 4 vCPUs (Intel Xeon).", "Our DFT code, r²SCAN DFPT Γ-point phonons, permittivity and Born charges with their ground state (6 atoms, 81 k-points, further k-points of its own for the field's response): 14 s on 16 vCPUs (AMD EPYC).", "pydefect, finite-size charge corrections, 28 runs: 1 to 3 s each on 4 vCPUs, summing to 59 s.", "Its runs, timed or not, include those on the perfect crystal, and the semilocal search for the defect's structures."]}}